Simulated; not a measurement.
{"formula": "ZnBe2Se3", "space_group": "Cc", "property": "point defect", "of": {"defect": "Be vacancy", "site": ["Be", "4a", 0.002, 0.2543, 0.502]}, "method": {"name": "HSE06 supercell at one k-point, with the atoms held where r²SCAN left them after a search in PBEsol, and corrected for its size", "program": "VASP 6.6.1, with our DFT code for the band gap and the permittivities, and pydefect 0.10.1 for the correction", "known_error": "This sort of defect wasn't checked systematically, but donors' levels deeper than 0.1 eV were 0.3 eV from measured ones on average, and anion vacancies' 0.5 eV; it binds localised holes less deeply than our study in r²SCAN, by up to 2 eV in the widest gaps."}, "notes": ["At a charge of 0 or above, the vacancy's holes can bond the anions around it in many ways. So further starting structures brought those anions together, or moved one towards the empty site. The most promising new structures, if any, were also relaxed in r²SCAN, and count where it finds them clearly lower. A still lower one isn't ruled out.", "The remaining notes are on the crystal's structure and ground state.", "The gap in r²SCAN is typically 20 to 30% too narrow, by our tests."], "caution": "Some of these results are doubtful; see the notes after them.", "structure": {"cell": {"a": 6.517, "b": 11.322, "c": 6.505, "beta": 109.1}, "sites": [["Zn", "4a", 0, 0.0863, 0], ["Be", "4a", -0.0002, 0.4167, 0.0014], ["Be", "4a", 0.002, 0.2543, 0.502], ["Se", "4a", 0.1047, 0.4183, 0.3682], ["Se", "4a", 0.1349, 0.2621, 0.8701], ["Se", "4a", 0.1394, 0.0951, 0.3934]], "relaxed_in": "r²SCAN", "starting_structure": "a calculated one from the Alexandria database"}, "values": {"host_band_gap_eV": 3.53, "stable_charges": null, "transition_levels": [{"charges": "+2/-1", "above_valence_band_eV": null, "below_conduction_band_eV": null}, {"charges": "-1/-2", "above_valence_band_eV": 1.03, "below_conduction_band_eV": 2.5}]}, "ground_state": {"method": "r²SCAN", "program": "our DFT code", "energy_above_hull_meV_per_atom": 14, "magnetic_order": "none"}, "notes_on_the_results": {"notes": ["Charges from +4 to −2 were calculated, in a supercell of 48 atoms whose images lie 9.9 Å apart. There, at one mean-value k-point, away from Γ, VASP relaxed 33 defect structures with PBEsol, and then, with r²SCAN, the best at each charge that the defect held. A relaxation stops, often at its first step in the second functional, once it is predicted to gain under 4 meV more in the first or 8 meV in the second, and that gain is counted. One that runs out of steps may have up to 50 meV left. The size correction (after Kumagai and Oba) uses a static permittivity of 8.2 to 8.3 by axis. Of two sites it is on the one that is lowest at a charge of −2, by 0.08 eV in PBEsol. Its other charges were started only there, and on another site its levels may differ.", "VASP then ran HSE06 on three of the defect's structures and on the perfect cell, with the atoms held. Those are the states that were stable in r²SCAN or might become so, and the hybrid hasn't tested any other charge. The valence-band top is the perfect cell's highest level, moved by r²SCAN's step from its k-point to the true top, and the gap of 3.5 eV is HSE06's by our DFT code.", "As the Fermi level rises through the gap, the defect's charge seems to go from +2 to −1, then −2. (+2/−1) isn't settled: at a charge of +1, no state was found that holds its electron, but with a calculated band mass of 0.38 free-electron masses that would be bound too tightly for a hydrogen-like model. The charge of +2 may not be stable at all, since the state at a charge of 0 may lie lower. The charge of −1 may not be stable at all, since the state at a charge of +1 may lie lower. (−1/−2) lies 1.03 eV above the valence-band top and 2.50 eV below the conduction-band bottom.", "Counting from the valence-band top, the study from r²SCAN's energies, in the same gap, has (+2/−1) unsettled at 0.11 eV; (−1/−2) at 1.34 eV. That study's energy at a charge of −1 isn't plain r²SCAN's, whose self-interaction tends to spread a carrier. The trapped hole's energy is taken from its orbital, as calculated in the same structure without that carrier. Not all of that study's levels are settled.", "At a charge of −2, its 4 nearest Se (at first 2.23 to 2.27 Å away) move by under 0.05 Å on average. At a charge of −1, with one unpaired electron and 44% of the atoms' spin on one Se, its 4 nearest Se (at first 2.23 to 2.27 Å away) move by up to 0.2 Å outwards and 0.1 Å inwards. At a charge of +2, one Se atom nearby moves 2.6 Å, into the empty site, and then has 3 Se at 2.46 to 2.59 Å.", "At a charge of −1 a carrier has a wide orbital, which in so small a cell gains up to 0.14 eV too much by exchange with itself, so it may be bound that much less. With self-interaction taken out, the study in r²SCAN traps a hole 1.34 eV from the valence-band top, at a charge of −1. Methods can differ by half an eV or more on such a carrier, even on one structure.", "These further numbers aren't settled. By HSE06's own states, at +2, −1 and −2, (+2/−1) lies 0.29 eV above the valence-band top. The energy of so spread a hole depends on the cell. At its one k-point, the perfect crystal's highest filled level lies 0.09 eV below the valence-band top, and the hole gains up to 0.14 eV by exchange with itself.", "At a charge of +2 it has in effect become Se on Be's site beside a vacancy of Se. No barrier to that change was calculated, so a plain vacancy may persist, with other levels. Only the nearest neighbours are listed, so longer bonds may be left out.", "HSE06 often makes so wide a gap too narrow, by a few tenths of an eV or, in the widest, by over 2 eV, so levels may lie further from one edge or both than is given, and one just inside the true gap may be missed."]}, "run_times": {"this_property": ["Our DFT code, r²SCAN single point (12 atoms, 36 k-points): 9 s on 4 vCPUs (Intel Xeon 6975P-C).", "Our DFT code, HSE06 single point with band energies (12 atoms, 3×3×3 k-mesh, bands at 3 k-points): 64 s on 16 vCPUs (Intel Xeon Platinum 8488C).", "Our DFT code, r²SCAN single point with band energies (12 atoms, 100 k-points, bands at 4 k-points): 15 s on 4 vCPUs (AMD EPYC 9R14).", "Our DFT code, r²SCAN DFPT Γ-point phonons, permittivity and Born charges with their ground state (12 atoms, 36 k-points, further k-points of its own for the field's response): 31 s on 16 vCPUs (AMD EPYC).", "pydefect, finite-size charge corrections, 39 runs: 1 to 4 s each on 4 vCPUs, summing to 84 s.", "Its runs, timed or not, include those on the perfect crystal, and the semilocal search for the defect's structures."]}}